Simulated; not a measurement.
{"property": "core-level binding energies and their shifts (XPS)", "surface": "β-Si₃N₄(0001) with 6.0 NH₂ and 6.0 NH per nm²", "species": "What this step leaves on the surface.", "step": "First ligand exchange, on β-Si₃N₄(0001) with 6.0 NH₂ and 6.0 NH per nm²: Hf(NEtMe)₄ binds at N–H and loses NEtMe as HNEtMe", "equation": "N–H* + Hf(NEtMe)₄ → N–Hf(NEtMe)₃* + HNEtMe", "notation": "A star marks what is bound to the surface. NEtMe is ethylmethylamido.", "molecules": ["Hf(NEtMe)₄, tetrakis(ethylmethylamido)hafnium (TEMAH)", "HNEtMe, ethylmethylamine"], "structure_from": "r²SCAN+rVV10 in our DFT code relaxed it, after a search with a learned potential. In that functional the step's energy is -0.71 eV, where a negative one is downhill. That doesn't show that the step occurs, and the product may have lower forms.", "series": ["Core levels after a step on several surfaces: Hf(NEtMe)₄ binds at X–H and loses NEtMe as HNEtMe, changing the surface", "Core levels after a step on β-Si₃N₄(0001) with 6.0 NH₂ and 6.0 NH per nm²: M(NEtMe)₄ binds at N–H and loses NEtMe as HNEtMe, changing the central atom M", "Core levels after a step on β-Si₃N₄(0001) with 6.0 NH₂ and 6.0 NH per nm²: HfL₄ binds at N–H and loses L as HL, changing the ligand L", "Core levels after a step on β-Si₃N₄(0001) with 6.0 NH₂ and 6.0 NH per nm²: Hf(NEtMe)₄ loses one NEtMe after another, the first as it arrives from the gas, changing the number of ligands already lost"], "slab": "The slab was cut from the bulk crystal, with five atomic planes. Its lowest layers are held at the bulk's places, and their cut bonds are capped with H. Its top was annealed with the learned potential PET-MAD-S 1.6, and r²SCAN+rVV10 then chose among several forms. Here its cell has 45 Si, 72 N, 68 H, Hf and 9 C in all, on 1.50 nm², which makes 0.67 of the added species per nm². The crystal's own narrow channels run straight through the slab, to its held back.", "definition": "A binding energy is the energy that takes one electron out of that atom's core shell, with the other electrons relaxed and the nuclei held, as in the main line of an X-ray photoelectron spectrum (XPS). It counts from the clean face's vacuum level, with the substrate's own lines held where they are on the clean face, as spectra are aligned in practice. A measured spectrum counts from the sample's Fermi level, and so lies several eV lower, so it's the distances between the lines here, the substrate's included, that compare with one. A shift is this line less the other, so that a positive one is a higher binding energy. Its initial-state part is the change in the depth of the shell's Kohn–Sham level without a hole, and its final-state part is the rest, which is negative where the hole is better screened. Satellites, multiplets and vibrations are left out.", "method": "Plane-wave PAW DFT in VASP 6.6.1, in r²SCAN, HSE06 and PBEsol, all on that one structure, with a cutoff of 450 eV, real-space projectors, Gaussian smearing of 0.05 eV, the Γ point, and the Coulomb kernel cut off across the vacuum. The PAW files are Si_GW, N_GW, H, Hf_sv_GW and C. Each energy is the difference of two self-consistent total energies, with and without the hole (ΔSCF). The hole is spherical and has no spin, and the rest of the core is frozen. The runs have no spin. The electron leaves the slab. Our own classical correction turns the thin slab, with a hole in every cell, into a thick solid with one hole. It treats the hole as a charge in a layered dielectric (after Komsa and Pasquarello, Phys. Rev. Lett. 110, 095505, 2013), whose permittivity is the slab's own answer to a field in r²SCAN. With a hole the bands' fillings are held, with few or no empty bands, so VASP's warnings of too few bands and of their order are expected. The energy is minimised until a step gains under 3 meV, or for at most 16 steps (twice, if those still gain over 30), in PBEsol from the ground state's orbitals, and then in each other functional from the last one's. That aims at the state which grows out of the ground state, though where the hole pulls an empty level down, electrons can drift into it. Charges are Bader's, from critic2, and count the hole's own. They're only a rough guide to a shift, since a hole makes its atom's basin swell, and the border between two atoms of one element moves easily. So a species' gain of Bader electrons overstates what the hole draws from the slab, most of all where its atom is bonded to the surface. A bond here is a distance within about 0.4 Å of the sum of two covalent radii.", "scale": "The calculation gives only differences, so each functional is made to match one measured line of each element, which no shift depends on: Hf 4f7/2 at 14.2 eV from the Fermi level in hafnium (as given by the X-Ray Data Booklet), with HSE06 made to match r²SCAN on HfCl4 gas instead; N 1s at 405.52 eV in NH3 gas (as given by Jana and Herbert, 2023); C 1s at 290.84 eV in CH4 gas (as given by Wang and Chong, 2025); Si 2p3/2 at 107.1 eV in SiH4 gas (our estimate from the 107.3 eV that Ozaki et al., 2016 give for Si 2p, which we take for the doublet's centre). ", "known_errors": "Our lab check was on OH, water and small molecules on oxides, half of them on TiO₂. r²SCAN missed 14 measured shifts between two lines of one element in one sample by 0.30 eV on average, or 11% of their mean size (HSE06 by 0.31 eV and PBEsol by 0.29 eV), and by 1.1 at most, and had the right sign in 14 of the 14 of 0.2 eV or more. It missed 4 distances between lines of unlike elements by 0.34 eV on average, or 0.16% (HSE06 by 0.26 eV and PBEsol by 0.53 eV), and by 0.5 at most. That met our own marks. It had no case like this one, with such a species on this sort of substrate, so these values' errors may be larger. A transition metal's own line in a compound is less sure: r²SCAN missed 6 measured shifts of Ti, Cr, Fe and Co between gases by 0.45 eV on average, or 18% (HSE06 by 0.30 eV). The scale of Hf is set in a metallic crystal, and carries over to other materials less well. On such scales r²SCAN's binding energies of gases were off from measurements by -0.1 to +0.1 eV for Sn, -1.2 to -0.3 eV for Ti, -1.1 to -0.3 eV for Cr, +0.3 to +0.4 eV for Fe and +0.2 to +0.9 eV for Co (at most 0.3%), and no other element was tested. A distance between such a line and another element's has that error too, and shifts between like compounds should be surer. On the molecules by which we chose the PAW files, r²SCAN's shifts differed on average from those of all-electron PySCF, whose whole core relaxes, by 0.04 eV for Hf (2%; 3 molecules; 0.25 eV in the final-state part alone), 0.04 eV for N (1%; 8 molecules; 0.02 eV in the final-state part alone), 0.05 eV for C (1%; 10 molecules; 0.03 eV in the final-state part alone) and 0.18 eV for Si (7%; 6 molecules; 0.11 eV in the final-state part alone). In tests on a few insulators and semiconductors, a line moved by 0.03 eV on average and 0.16 at most with the holes twice as far apart, at the same coverage (21 holes, in PBEsol); by 0.03 eV on average and 0.10 at most with a thicker slab (9 holes, in PBEsol); by 0.01 eV on average and 0.08 at most with a finer k-mesh (15 holes, in PBEsol); by 0.03 eV on average and 0.13 at most with a cutoff of 600 eV and exact projectors (9 holes, in r²SCAN). Between our thin slabs of one compound, the distance of the substrate's own lines from each other varies by up to about 0.4 eV (0.7 in SrTiO₃). No shift of a surface species from a free molecule was checked against measurements, and such a one also has the error of the face's vacuum level. The lines are for this coverage, and include the field of the species in the other cells. In three PBEsol tests outside metals, a quarter of the coverage moved a line by 0.14 to 0.37 eV, or 14 to 27% of the species' change to the vacuum level. A line also depends on its structure: bonds 0.02 Å shorter moved one molecule's Hf 4f by 0.22 eV.", "substrate": {"about": "Its own lines are of a hole on one atom near the clean slab's middle, which is only 4 Å under its outermost atoms, moved by their initial-state shifts to the mean of that element's atoms there.", "binding_energy_eV": {"Si 2p3/2": {"r²SCAN": 104.67, "HSE06": 104.68, "PBEsol": 104.55}, "N 1s": {"r²SCAN": 400.42, "HSE06": 400.44, "PBEsol": 400.55}}, "standard_deviation_of_those_atoms'_levels_in_r²SCAN_eV": {"Si": 0.05, "N": 0.1}, "electronic_permittivity_in_the_slab's_middle_in_r²SCAN": 4.1, "change_of_the_vacuum_level_from_the_clean_face's_in_r²SCAN_eV": 0.52}, "lines": [{"line": "Hf 4f7/2", "atom": "Hf1", "which_is": "Hf in C9H24HfN3, bonded to 3 N, and to 2 N of the surface", "atoms_like_it_with_itself": 1, "bond_lengths_ang": {"N": [2.06, 2.06, 2.12], "surface N": [2.11, 2.64]}, "height_over_the_clean_face's_outermost_heavy_atom_ang": 1.6, "binding_energy_eV": {"r²SCAN": 19.25, "HSE06": 19.24, "PBEsol": 18.94}, "shifts": [{"from": "free Hf(NEtMe)4's Hf bonded to 4 N", "eV": {"r²SCAN": -0.88, "HSE06": -0.88, "PBEsol": -0.92}, "initial-state_part_in_r²SCAN_eV": -0.05, "final-state_part_in_r²SCAN_eV": -0.83}], "in_r²SCAN": {"bader_charge_without_and_with_the_hole_e": [2.4, 2.39], "species'_gain_of_bader_electrons_with_the_hole": 0.33, "correction_for_the_hole's_images_already_included_eV": 2.43}}, {"line": "N 1s", "atom": "N2", "which_is": "N in C9H24HfN3, bonded to 2 C and Hf", "atoms_like_it_with_itself": 3, "bond_lengths_ang": {"C": [1.45, 1.46], "Hf": [2.12]}, "hydrogen_bonds": ["accepted from N, 2.13 Å from the H"], "height_over_the_clean_face's_outermost_heavy_atom_ang": 2.5, "binding_energy_eV": {"r²SCAN": 401.28, "HSE06": 401.32, "PBEsol": 401.46}, "shifts": [{"from": "the substrate's own line", "eV": {"r²SCAN": 0.86, "HSE06": 0.88, "PBEsol": 0.91}, "initial-state_part_in_r²SCAN_eV": 0.59, "final-state_part_in_r²SCAN_eV": 0.27}, {"from": "free Hf(NEtMe)4's N bonded to 2 C and Hf", "eV": {"r²SCAN": -1.47, "HSE06": -1.49, "PBEsol": -1.47}, "initial-state_part_in_r²SCAN_eV": -0.69, "final-state_part_in_r²SCAN_eV": -0.78}], "in_r²SCAN": {"bader_charge_without_and_with_the_hole_e": [-1.3, -1.2], "species'_gain_of_bader_electrons_with_the_hole": 0.16, "range_of_the_like_atoms'_initial-state_shifts_from_this_one_eV": [-0.17, 0.12], "correction_for_the_hole's_images_already_included_eV": 2.48}}, {"line": "C 1s", "atom": "C3", "which_is": "C in C9H24HfN3, bonded to 2 H, N and C", "atoms_like_it_with_itself": 3, "bond_lengths_ang": {"H": [1.1, 1.1], "N": [1.45], "C": [1.52]}, "height_over_the_clean_face's_outermost_heavy_atom_ang": 2.9, "binding_energy_eV": {"r²SCAN": 289.44, "HSE06": 289.46, "PBEsol": 289.46}, "shifts": [{"from": "free Hf(NEtMe)4's C bonded to 2 H, N and C", "eV": {"r²SCAN": -1.38, "HSE06": -1.4, "PBEsol": -1.38}, "initial-state_part_in_r²SCAN_eV": -0.54, "final-state_part_in_r²SCAN_eV": -0.84}], "in_r²SCAN": {"bader_charge_without_and_with_the_hole_e": [0.41, -0.74], "species'_gain_of_bader_electrons_with_the_hole": 0.12, "range_of_the_like_atoms'_initial-state_shifts_from_this_one_eV": [-0.17, 0.11], "correction_for_the_hole's_images_already_included_eV": 2.5}}, {"line": "C 1s", "atom": "C4", "which_is": "C in C9H24HfN3, bonded to 3 H and N", "atoms_like_it_with_itself": 2, "bond_lengths_ang": {"H": [1.09, 1.1, 1.1], "N": [1.46]}, "height_over_the_clean_face's_outermost_heavy_atom_ang": 3.1, "binding_energy_eV": {"r²SCAN": 289.16, "HSE06": 289.16, "PBEsol": 289.14}, "shifts": [{"from": "free Hf(NEtMe)4's C bonded to 3 H and N (the mean of 4 such atoms, at 290.79 eV in r²SCAN, which lie from 290.73 to 290.92)", "eV": {"r²SCAN": -1.63, "HSE06": -1.65, "PBEsol": -1.62}, "initial-state_part_in_r²SCAN_eV": -0.88, "final-state_part_in_r²SCAN_eV": -0.75}], "in_r²SCAN": {"bader_charge_without_and_with_the_hole_e": [0.34, -0.78], "species'_gain_of_bader_electrons_with_the_hole": 0.12, "correction_for_the_hole's_images_already_included_eV": 2.54}}, {"line": "C 1s", "atom": "C5", "which_is": "C in C9H24HfN3, bonded to 3 H and N", "atoms_like_it_with_itself": 1, "bond_lengths_ang": {"H": [1.09, 1.1, 1.1], "N": [1.45]}, "height_over_the_clean_face's_outermost_heavy_atom_ang": 2.9, "binding_energy_eV": {"r²SCAN": 289.49, "HSE06": 289.51, "PBEsol": 289.47}, "shifts": [{"from": "free Hf(NEtMe)4's C bonded to 3 H and N (the mean of 4 such atoms, at 290.79 eV in r²SCAN, which lie from 290.73 to 290.92)", "eV": {"r²SCAN": -1.29, "HSE06": -1.3, "PBEsol": -1.3}, "initial-state_part_in_r²SCAN_eV": -0.5, "final-state_part_in_r²SCAN_eV": -0.79}], "in_r²SCAN": {"bader_charge_without_and_with_the_hole_e": [0.37, -0.77], "species'_gain_of_bader_electrons_with_the_hole": 0.12, "correction_for_the_hole's_images_already_included_eV": 2.5}}, {"line": "C 1s", "atom": "C6", "which_is": "C in C9H24HfN3, bonded to 3 H and C", "atoms_like_it_with_itself": 3, "bond_lengths_ang": {"H": [1.09, 1.09, 1.09], "C": [1.53]}, "height_over_the_clean_face's_outermost_heavy_atom_ang": 3.2, "binding_energy_eV": {"r²SCAN": 288.71, "HSE06": 288.72, "PBEsol": 288.74}, "shifts": [{"from": "free Hf(NEtMe)4's C bonded to 3 H and C", "eV": {"r²SCAN": -1.4, "HSE06": -1.39, "PBEsol": -1.37}, "initial-state_part_in_r²SCAN_eV": -0.56, "final-state_part_in_r²SCAN_eV": -0.84}], "in_r²SCAN": {"bader_charge_without_and_with_the_hole_e": [-0.07, -1.09], "species'_gain_of_bader_electrons_with_the_hole": 0.08, "range_of_the_like_atoms'_initial-state_shifts_from_this_one_eV": [-0.09, 0.07], "correction_for_the_hole's_images_already_included_eV": 2.55}}, {"line": "N 1s", "atom": "N7", "which_is": "surface N bonded to 2 H and Si, and to Hf of the species", "atoms_like_it_with_itself": 1, "bond_lengths_ang": {"H": [1.01, 1.02], "Si": [1.76], "species Hf": [2.64]}, "height_over_the_clean_face's_outermost_heavy_atom_ang": 0.2, "binding_energy_eV": {"r²SCAN": 402.58, "HSE06": 402.62, "PBEsol": 402.54}, "shifts": [{"from": "the substrate's own line", "eV": {"r²SCAN": 2.16, "HSE06": 2.18, "PBEsol": 1.99}, "initial-state_part_in_r²SCAN_eV": 1.48, "final-state_part_in_r²SCAN_eV": 0.68}], "in_r²SCAN": {"bader_charge_without_and_with_the_hole_e": [-1.62, -1.43], "correction_for_the_hole's_images_already_included_eV": 2.24}}, {"line": "N 1s", "atom": "N8", "which_is": "surface N bonded to H and Si, and to Hf of the species", "atoms_like_it_with_itself": 1, "bond_lengths_ang": {"H": [1.01], "Si": [1.71], "species Hf": [2.11]}, "hydrogen_bonds": ["accepted from N, 2.22 Å from the H"], "height_over_the_clean_face's_outermost_heavy_atom_ang": 0.1, "binding_energy_eV": {"r²SCAN": 400.27, "HSE06": 400.31, "PBEsol": 400.41}, "shifts": [{"from": "the substrate's own line", "eV": {"r²SCAN": -0.15, "HSE06": -0.12, "PBEsol": -0.14}, "initial-state_part_in_r²SCAN_eV": -0.18, "final-state_part_in_r²SCAN_eV": 0.03}], "in_r²SCAN": {"bader_charge_without_and_with_the_hole_e": [-1.8, -1.47], "correction_for_the_hole's_images_already_included_eV": 2.26}}], "agreement_of_the_functionals": {"shifts_whose_sign_they_agree_on": 9, "shifts_whose_sign_they_disagree_on": 0, "their_mean_span": "0.05 eV, or 4% of the shifts' mean size"}, "clean_face's_top_atoms'_binding_energies_in_r²SCAN_eV": ["N bonded to 2 H and Si, 0.0 Å deep: 402.16", "N bonded to H and 2 Si, 1.5 Å deep: 400.95", "N bonded to 3 Si, 1.2 Å deep: 400.59", "N bonded to 3 Si, 2.9 Å deep: 400.64"], "structure": {"about": "In Å, with z along the outward normal. The atoms with lines are numbered, and the rest of the species and the slab's nearest atoms follow.", "cell_ang": [[13.158, 0.0, 0.0], [-6.579, 11.395, 0.0], [0.0, 0.0, 24.0]], "atoms": ["Hf1 0.00 0.00 0.00", "N2 -0.76 1.80 0.83", "C3 2.28 -1.81 1.28", "C4 -2.06 1.83 1.50", "C5 2.71 0.53 1.28", "C6 -3.52 -1.76 1.58", "N7 1.45 1.66 -1.47", "N8 -0.66 -1.29 -1.54", "C -2.11 -2.17 1.12", "N -1.09 -1.15 1.31", "C -0.77 -0.99 2.72", "H -3.89 -0.92 0.99", "H -3.54 -1.48 2.63", "H -4.21 -2.60 1.45", "H -1.82 -3.09 1.67", "H -2.16 -2.43 0.06", "H -1.61 -0.63 3.32", "H 0.05 -0.28 2.85", "H -0.45 -1.95 3.17", "C 1.61 -3.00 0.61", "N 1.84 -0.52 0.78", "H 1.76 -2.97 -0.47", "H 0.54 -3.00 0.81", "H 2.04 -3.93 0.99", "H 2.14 -1.86 2.37", "H 3.38 -1.89 1.13", "H 2.34 1.52 1.03", "H 3.73 0.44 0.87", "H 2.80 0.48 2.38", "C 0.24 3.38 2.50", "C -0.07 3.06 1.04", "H 0.85 4.28 2.57", "H 0.80 2.56 2.96", "H -0.66 3.54 3.09", "H 0.88 3.06 0.50", "H -0.66 3.90 0.62", "H -2.61 2.76 1.26", "H -1.97 1.80 2.59", "H -2.67 0.99 1.20", "H -0.77 -2.28 -1.37", "H 1.08 2.58 -1.26", "H 2.45 1.70 -1.31", "Si -1.30 -0.68 -3.01", "Si 1.03 1.11 -3.08", "H -2.12 2.11 -0.79", "H 4.37 -1.99 -0.81", "H 1.35 -1.07 -2.45", "H -1.40 5.32 -1.29", "H -4.11 -1.57 -1.45", "H 3.24 -3.60 -2.44", "H 3.20 -0.95 -1.37", "N -0.67 0.94 -2.92", "H -5.57 -2.03 -0.77", "H 2.45 -5.34 -1.48", "N 1.75 -0.43 -3.14", "N 3.90 -1.63 -1.62", "H 0.08 -4.00 -2.42", "H 1.01 -5.84 -0.78", "N 1.48 -5.57 -1.63", "H -3.30 -4.59 -1.45", "H -3.39 2.96 -1.51", "N -3.00 -0.50 -3.10", "N -2.68 2.24 -1.63"]}, "run_times": ["the ground state of a slab in VASP, in PBEsol and then r²SCAN and then HSE06, with its answer to a field (195 atoms): 3,480 s on 16 vCPUs (AMD EPYC).", "a core hole of a slab in VASP, in PBEsol and then r²SCAN and then HSE06, 8 runs (195 atoms): 927 to 2,172 s each on 16 vCPUs (AMD EPYC, Intel Xeon)."]}